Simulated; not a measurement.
{"formula": "OsO4", "space_group": "C2/c", "property": "relaxed structure and ground state", "method": {"name": "PBEsol", "program": "VASP 6.6.1", "in_general": "The crystal is relaxed with density functional theory in VASP, a plane-wave PAW code, using PBEsol, a GGA functional, with spin. DFT starts from a learned potential's guess (PET-MAD or PET-OMat) where that lies near the starting structure, and from the starting structure too where the guess goes far. A few collinear magnetic orders are tried wherever a moment survives, and the relaxation keeps the starting symmetry unless such an order lowers it. All this is at 0 K, for perfectly ordered crystals, without zero-point energy, spin–orbit coupling, a Hubbard U or long-range dispersion forces. VASP gives the energies, forces and stresses, and our own optimiser moves the atoms and the cell, with the stress corrected for the finite cutoff.", "caveats": ["An early structure has it in C2. This is the later one, in C2/c."]}, "values": {"volume_Å3_per_atom": 18.28, "density_g_per_cm3": 4.62, "formation_energy_eV_per_atom": -0.979, "band_gap_eV": 3.51, "least_direct_gap_eV": 3.56, "magnetic_order": "none"}, "structure": {"cell": {"a": 9.735, "b": 4.737, "c": 8.85, "beta": 116.38}, "sites": [["Os", "4e", 0, 0.2509, 0.25], ["O", "8f", 0.1113, 0.0424, 0.4171], ["O", "8f", 0.1142, 0.4592, 0.196]], "relaxed_in": "PBEsol", "starting_structure": "a calculated one from the Materials Project", "before_relaxation": {"space_group": "C2/c", "cell": {"a": 9.322, "b": 4.436, "c": 8.466, "beta": 116.43}, "sites": [["Os", "4e", 0, 0.2467, 0.25], ["O", "8f", 0.1172, 0.0232, 0.4252], ["O", "8f", 0.1192, 0.47, 0.1927]]}}, "notes_on_the_results": {"notes": ["Relaxed OsO₄: space group C2/c, 10 atoms in the primitive cell, 18.28 Å³ per atom, 4.62 g/cm³", "Neighbours: Os has 4 O at 1.71 Å [OsO₄ tetrahedron]. O1 has 1 Os at 1.71 Å. O2 has 1 Os at 1.71 Å.", "The strongest bonds, judged by their lengths, form separate OsO₄ groups, and the shortest contact between those is O–O at 3.13 Å.", "Formation energy: −0.979 eV per atom, from hcp Os (space group P6_3/mmc) and O₂ molecules.", "Magnetism: no moments survive from a start with parallel spins.", "Band gap (PBEsol): 3.51 eV, indirect, from the zone-boundary point k = (0.5, 0.5, −0.5) to the zone-boundary point k = (1, 0, 0). The least direct gap is 3.56 eV, at the zone-boundary point k = (1, 0, 0). Here k is in the reciprocal axes of the conventional cell."]}, "run_times": {"this_calculation": ["VASP, PBEsol single point (10 atoms, 30 k-points, spin-polarised, light settings): 27 s on 16 vCPUs (AMD EPYC).", "The learned potential PET-OMat, finite-difference Hessian to precondition DFT's relaxation, 2 runs (10 atoms): 8 to 9 s each on 4 vCPUs (AMD EPYC).", "VASP, PBEsol relaxation, 2 runs (10 atoms): 95 s (30 k-points, 6 steps) and 2.7 min (120 k-points, 5 steps) on 16 vCPUs (AMD EPYC).", "VASP, PBEsol single point with band energies (10 atoms, 64 k-points, bands at 116 k-points): 1.8 min on 16 vCPUs (AMD EPYC).", "Together these used 1.8 vCPU-hours."]}}